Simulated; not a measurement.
{"formula": "MgMnP2O7", "space_group": "P-1", "property": "altermagnetism and spin splitting", "method": {"name": "r²SCAN+U (U = 1.7 eV on Mn)", "program": "dft", "known_error": "Its classing of a given order agreed with a second analysis for all 137 antiferromagnets in our tests, so it is as sure as the calculated order and structure."}, "notes": ["The remaining notes are on the crystal's structure and ground state.", "In our tests on oxides of divalent Mn or Ni, the gap in r²SCAN with a U was mostly too narrow, by up to 1.8 eV.", "r²SCAN+U can choose the wrong magnetic order, or give one to a crystal that really has none."], "structure": {"cell": {"a": 6.266, "b": 6.639, "c": 6.914, "alpha": 78.69, "beta": 63.72, "gamma": 80.48}, "sites": [["Mg", "2i", 0.2, 0.16, 0.3731], ["Mn", "2i", 0.3919, 0.3124, 0.723], ["P", "2i", 0.1413, 0.6336, 0.1965], ["P", "2i", 0.2617, 0.8255, 0.7443], ["O", "2i", 0.0866, 0.7574, 0.9916], ["O", "2i", 0.0961, 0.927, 0.6386], ["O", "2i", 0.1097, 0.3405, 0.6188], ["O", "2i", 0.2221, 0.4129, 0.1513], ["O", "2i", 0.3162, 0.7509, 0.2134], ["O", "2i", 0.4054, 0.6353, 0.6445], ["O", "2i", 0.4355, 0.9689, 0.7343]], "relaxed_in": "r²SCAN+U (U = 1.7 eV on Mn)", "starting_structure": "a calculated one from the Materials Project"}, "values": {"is_altermagnet": false, "largest_spin_moment_within_a_sphere_μB": 4.13}, "ground_state": {"method": "r²SCAN+U", "program": "dft", "energy_above_hull_meV_per_atom": 40, "magnetic_order": "antiferromagnetic"}, "notes_on_the_results": {"notes": ["In the calculated order, spins are opposed in all of the Mn–Mn pairs at 3.46 Å. The real crystal's pattern can be another.", "It isn't an altermagnet, since a translation takes one spin's atoms to the other's, which makes the two spins' bands the same at every k-point. None of the orders that were searched is one.", "The remaining notes are on the crystal's structure and ground state.", "The crystal lies 40 meV per atom above another structure of this formula, one from the Materials Project in space group C2."]}}